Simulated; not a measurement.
{"formula": "HfCo6Ge6", "space_group": "P6/mmm", "property": "surface energy and work function", "of": {"face": "(1 0 -1 0)", "terminations": ["half a plane of Ge, with 4 Co at 0.72 Å beneath it as cut", "half a plane of Ge, with HfCo2Ge2 at 1.45 Å beneath it as cut"]}, "method": {"name": "r²SCAN on a slab", "program": "dft", "known_error": "In our r²SCAN tests, work functions were 0.2 eV too low on average and up to 0.7 (37 faces of 16 crystals), and five elements' mean surface energies within 21% of measurement; compounds' are untested."}, "notes": ["The slab has no spin, so any moment that Co would take up at the face is left out.", "The surface stress is rough: in our test on one face of a metal, it went from 0.8 to 1.9 N/m with the mesh and the thickness.", "The cut leaves half of one plane on each side, and a face that ends in a whole plane can have very different values.", "The cut breaks 26.0 Co–Ge (2.40 to 2.60 Å), 10.4 Co–Co (2.50 Å), 10.4 Hf–Co (3.15 Å) and 5.2 Hf–Ge (2.89 Å) bonds per nm², for the two new faces together.", "The slab's two sides differ, so its energy and stress are their means, and any pair of numbers is in the order of the terminations.", "The slab is bare and stoichiometric. A learned potential (PET-OMat) chose its cut and starting positions, from which r²SCAN relaxed it, with its middle held. A reconstruction may have been missed, and no other thickness was tried.", "The values leave out spin–orbit coupling.", "The remaining notes are on the crystal's structure and ground state.", "r²SCAN puts the magnetic metals Cr, Fe and Co too low in energy beside many of their compounds, so one that has been made can seem unstable, most of all where that element is among its competing phases."], "structure": {"cell": {"a": 5.006, "c": 7.682}, "sites": [["Hf", "1a", 0, 0, 0], ["Co", "6i", 0.5, 0, 0.2499], ["Ge", "2c", "1/3", "2/3", 0], ["Ge", "2d", "1/3", "2/3", 0.5], ["Ge", "2e", 0, 0, 0.34]], "relaxed_in": "r²SCAN", "starting_structure": "a calculated one from the Materials Project", "slab": {"atoms": 39, "thickness_A": 13.0, "surface_cell": {"a": 5.01, "b": 7.68, "gamma": 90.0}}}, "values": {"mean_surface_energy_J_per_m2": 1.72, "work_function_eV": [4.91, 4.65], "mean_tensile_surface_stress_averaged_over_directions_N_per_m": 1.9, "outer_atoms_move_out_from_slab_middle_A": [{"Ge": -0.04}, {"Ge": -0.1}]}, "ground_state": {"method": "r²SCAN", "program": "dft", "energy_above_hull_meV_per_atom": 74, "magnetic_order": "none"}, "notes_on_the_results": {"notes": ["Another cut of this face gives 1.79 J/m², as the mean of its two sides."]}, "run_times": {"this_property": ["The learned potential PET-OMat, first guess at the structure, which DFT may not use (13 atoms): 8 s on 4 vCPUs (AMD EPYC).", "The learned potential PET-OMat, screening and relaxations of candidate slabs, 4 runs (at most 112 atoms): from 64 s (1 face) to 3.3 min (12 faces) on 16 vCPUs, summing to 7.5 min.", "r²SCAN relaxation in a fixed cell, 6 runs (cell with vacuum): from 19 s (26 atoms, 64 k-points, 5 steps) to 2.8 min (78 atoms, 16 k-points, 5 steps) on 16 vCPUs (AMD EPYC), summing to 8.2 min.", "r²SCAN single point, 10 runs: from 24 s (26 atoms, 121 k-points, cell with vacuum) to 3.3 min (78 atoms, 36 k-points, cell with vacuum) on 16 vCPUs, summing to 13 min.", "r²SCAN single point (13 atoms, 1,089 k-points): 30 s on 4 vCPUs (AMD EPYC).", "Together these used 7.8 vCPU-hours.", "These runs were for 6 cuts of its faces together."]}}